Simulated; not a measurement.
{"formula": "CuNiF5", "space_group": "P-1", "property": "relaxed structure and formation energy", "method": {"name": "r²SCAN", "program": "dft", "known_error": "On oxides and halides in our tests, it missed measured formation enthalpies by 0.07 eV per atom and volumes by 1% on average. Its competing phases and elements may have used any of our builds. Put on one zero, their energies agreed within 0.13 meV per atom in nine of ten, but about one magnetic run in fifty ended in another state."}, "notes": ["A learned potential took the relaxation's first steps, and DFT finished it. No distortion of lower symmetry was looked for, except any that an order of spins or orbitals brings, so the crystal may be unstable against one.", "The hull is built from a list of measured and predicted phases of these elements, in the same method. Most of those were relaxed by a learned potential and then loosely by DFT, which in a few left the potential's cell as it was.", "In our tests the cohesive energies of 22 transition metals missed by 0.4 eV per atom on average, and a compound carries its elements' errors in proportion.", "The states at the Fermi level are averaged over about 0.1 eV.", "A label such as F1 counts that element's sites, in the structure's order.", "The formation energy is relative to fcc Cu, ferromagnetic fcc Ni and F₂ molecules.", "Our list of phases has no other structure of this formula, so none was compared.", "Without a U, r²SCAN can turn an insulating oxide or halide with moments into a metal.", "r²SCAN can give a metal moments that are too large, or that the real one lacks, and can choose the wrong order."], "caution": "Some of these results are doubtful; see the notes after them.", "structure": {"cell": {"a": 3.703, "b": 4.755, "c": 5.089, "alpha": 92.25, "beta": 103.58, "gamma": 108.43}, "sites": [["Cu", "1a", 0, 0, 0], ["Ni", "1g", 0, 0.5, 0.5], ["F", "1h", 0.5, 0.5, 0.5], ["F", "2i", 0.0926, 0.8406, 0.319], ["F", "2i", 0.2152, 0.7522, 0.8454]], "relaxed_in": "r²SCAN", "before_relaxation": {"source": "a calculated one, made by putting other elements into a structure from the Materials Project or the Crystallography Open Database and relaxing it with the learned potential PET-OMat", "space_group": "P-1", "cell": {"a": 3.828, "b": 4.866, "c": 5.25, "alpha": 92.94, "beta": 101.53, "gamma": 105.24}, "sites": [["Cu", "1a", 0, 0, 0], ["Ni", "1g", 0, 0.5, 0.5], ["F", "1h", 0.5, 0.5, 0.5], ["F", "2i", 0.0868, 0.848, 0.3012], ["F", "2i", 0.2062, 0.7588, 0.8486]]}}, "values": {"formation_energy_eV_per_atom": -1.865, "energy_above_hull_meV_per_atom": 51, "cohesive_energy_eV_per_atom": 3.71, "band_gap_eV": 0.0, "states_at_fermi_level_per_eV_per_atom": 0.16, "unenhanced_sommerfeld_coefficient_mJ_per_K2_per_mol_of_atoms": 0.37, "density_g_per_cm3": 4.4, "volume_Å3_per_atom": 11.71, "magnetic_order": "ferromagnetic", "kind_of_order_is_decided_in_this_method": true, "net_moment_μB_per_formula_unit": 2.0, "dimensions_of_bonding": 3, "is_polar": false, "nearest_neighbours_Å": {"Cu–F": 1.82, "Ni–F": 1.85}, "neighbours": {"Cu": "6 F (2 at 1.82, 2 at 1.86 and 2 at 2.67 Å) [CuF₄ square; 2 more F at 3.18 Å]", "Ni": "6 F (2 at 1.85, 2 at 1.87 and 2 at 1.93 Å) [NiF₆ octahedron]", "F1": "2 Ni at 1.85 Å (180° apart)", "F2": "1 Cu at 1.82 Å and 1 Ni at 1.87 Å (Cu–F–Ni 148°)", "F3": "2 Cu at 1.86 and 2.67 Å and 1 Ni at 1.93 Å"}, "shortest_distances_of_other_pairs_Å": {"Cu–Ni": 3.41, "Cu–Cu": 3.7, "Ni–Ni": 3.7}, "lowest_mixture_of_other_formulas": [{"formula": "CuF3", "space_group": "R-3c", "share_of_atoms": 0.571, "formation_energy_eV_per_atom": -1.662, "structure_is_from": "our own calculations"}, {"formula": "NiF2", "space_group": "P4_2/mnm", "share_of_atoms": 0.429, "formation_energy_eV_per_atom": -2.256, "structure_is_from": "the Materials Project"}], "energy_above_that_mixture_meV_per_atom": 51}, "notes_on_the_results": {"notes": ["In r²SCAN+U the crystal comes out antiferromagnetic instead.", "Through its 6 F, Cu shares edges with 2 Cu, and corners with 6 Ni. Through its 6 F, Ni shares corners with 6 Cu and 2 Ni (Ni–F–Ni 180°).", "Its electrons could fill whole bands, but these overlap the next by at least 0.97 eV."]}, "run_times": {"relaxation_and_ground_state": ["r²SCAN single point, 3 runs (7 atoms): from 9 s (96 k-points, spin-polarised) to 60 s (1,260 k-points, spin-polarised) on 4 vCPUs (AMD EPYC), summing to 82 s.", "r²SCAN single point, 22 runs (spin-polarised): from 8 s (7 atoms, 360 k-points, light settings) to 37 s (14 atoms, 630 k-points) on 16 vCPUs (AMD EPYC), summing to 4.6 min.", "r²SCAN single point (7 atoms, 1,120 k-points, spin-polarised): 3 s on one H100 GPU.", "r²SCAN relaxation (7 atoms, 490 k-points, spin-polarised, 8 steps): 6 s on one H100 GPU.", "r²SCAN relaxation (14 atoms, 270 k-points, spin-polarised, 9 steps): 40 s on 16 vCPUs (AMD EPYC).", "r²SCAN single point with band energies, 3 runs (7 atoms, 1,260 k-points, spin-polarised): from 78 s (bands at 665 k-points) to 1.9 min (bands at 82 k-points) on 4 vCPUs, summing to 5.0 min.", "Together these used 1.8 vCPU-hours and 9 s of an H100."]}}